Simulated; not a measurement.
{"formula": "MnCo2Al4", "space_group": "R-3m", "property": "surface energy and work function", "of": {"face": "(0 1 -1 2)", "terminations": ["Mn, with Al at 0.73 Å beneath it as cut", "Al, with Al at 0.15 Å and Co at 0.87 Å beneath it as cut"]}, "method": {"name": "r²SCAN on a slab", "program": "dft", "known_error": "In our r²SCAN tests on four faces of Fe and Ni, work functions were 0.25 to 1.0 eV too low, and Fe's mean surface energy matched measurement; other magnets' are untested."}, "notes": ["The slab was started in the crystal's magnetic order, and no other was tried at the face.", "The surface stress is rough: in our test on one face of a metal, it went from 0.8 to 1.9 N/m with the mesh and the thickness.", "The moments are sizes, for each element's outermost atoms, however deep those lie. Each is within a sphere whose radius is about 0.4 of its atom's shortest bond, so a change in that bond at the face changes the value by that alone.", "The cut breaks 17.9 Al–Al (2.70 to 2.78 Å), 14.3 Co–Al (2.38 to 2.60 Å), 14.3 Mn–Al (2.56 to 2.59 Å) and 10.7 Mn–Co (2.76 Å) bonds per nm², for the two new faces together.", "The slab's two sides differ, so its energy and stress are their means, and any pair of numbers is in the order of the terminations.", "The slab is bare and stoichiometric. A learned potential (PET-OMat) chose its cut and starting positions, from which r²SCAN relaxed it, with its middle held. A reconstruction may have been missed, and no other thickness was tried.", "The remaining notes are on the crystal's structure and ground state.", "r²SCAN puts the magnetic metals Cr, Fe and Co too low in energy beside many of their compounds, so one that has been made can seem unstable, most of all where that element is among its competing phases.", "r²SCAN can give a metal moments that are too large, or that the real one lacks, and can choose the wrong order."], "structure": {"cell": {"a": 4.072, "c": 19.347}, "sites": [["Mn", "3a", 0, 0, 0], ["Co", "6c", 0, 0, 0.2584], ["Al", "6c", 0, 0, 0.1326], ["Al", "6c", 0, 0, 0.3897]], "relaxed_in": "r²SCAN", "starting_structure": "a calculated one from the Alexandria database", "slab": {"atoms": 56, "thickness_A": 13.3, "surface_cell": {"a": 4.07, "b": 13.73, "gamma": 90.0}}}, "values": {"mean_surface_energy_J_per_m2": 2.04, "work_function_eV": [4.0, 4.31], "mean_tensile_surface_stress_averaged_over_directions_N_per_m": 1.7, "outer_atoms_move_out_from_slab_middle_A": [{"Mn": -0.1}, {"Al": -0.04}], "moment_within_spheres_of_topmost_atoms_μB": [{"Mn": 3.87}, {"Mn": 3.11}], "their_moment_within_spheres_in_the_crystal_μB": [{"Mn": 3.17}, {"Mn": 3.17}]}, "ground_state": {"method": "r²SCAN", "program": "dft", "energy_above_hull_meV_per_atom": 21, "magnetic_order": "antiferromagnetic"}, "notes_on_the_results": {"notes": ["Another cut of this face gives 2.03 J/m²."]}, "run_times": {"this_property": ["The learned potential PET-OMat, first guess at the structure, which DFT may not use (14 atoms): 13 s on 4 vCPUs (AMD EPYC).", "The learned potential PET-OMat, screening and relaxations of candidate slabs, 4 runs: from 59 s (at most 96 atoms, 1 face) to 3.1 min (at most 96 atoms, 11 faces) on 16 vCPUs (AMD EPYC), summing to 7.2 min.", "r²SCAN relaxation in a fixed cell (14 atoms, 81 k-points, spin-polarised, cell with vacuum, 4 steps): 42 s on 4 vCPUs (Intel Xeon Platinum 8488C).", "r²SCAN relaxation in a fixed cell (42 atoms, 27 k-points, spin-polarised, cell with vacuum, 5 steps): 32 s on 16 vCPUs (AMD EPYC).", "r²SCAN relaxation in a fixed cell (56 atoms, 27 k-points, spin-polarised, cell with vacuum, 5 steps): 8 s on one H100 GPU.", "r²SCAN single point, 2 runs (14 atoms, spin-polarised): 33 s (196 k-points, cell with vacuum) and 2.5 min (1,330 k-points) on 4 vCPUs.", "r²SCAN single point (42 atoms, 70 k-points, spin-polarised, cell with vacuum): 49 s on 16 vCPUs (AMD EPYC).", "r²SCAN single point (56 atoms, 56 k-points, spin-polarised, cell with vacuum): 10 s on one H100 GPU.", "r²SCAN single point (14 atoms, 1,176 k-points, spin-polarised): 79 s on 4 vCPUs (Intel Xeon 6975P-C).", "r²SCAN single point (14 atoms, 1,120 k-points, spin-polarised): 5 s on one H100 GPU.", "r²SCAN single point (56 atoms, 56 k-points, spin-polarised, cell with vacuum): 3.0 min on 16 vCPUs (AMD EPYC).", "r²SCAN relaxation in a fixed cell (56 atoms, 27 k-points, spin-polarised, cell with vacuum, 6 steps): 3.8 min on 16 vCPUs (AMD EPYC).", "Together these used 4.4 vCPU-hours and 23 s of an H100.", "These runs were for 4 cuts of its faces together."]}}